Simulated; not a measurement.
{"formula": "CaCuO2", "space_group": "C2/m", "property": "band gap", "method": {"name": "HSE06, without phonons or spin–orbit coupling", "program": "dft", "known_error": "In our tests on nine magnetic oxides of copper, HSE06's gap was always wider than the measured one, by 1.4 eV on average."}, "notes": ["Whether the gap is direct is judged in the zone of the magnetic cell, which is twice as large as the crystal's primitive cell and folds its bands.", "Excitations within a partly filled d shell can absorb light far below this gap.", "The remaining notes are on the crystal's structure and ground state.", "r²SCAN can choose the wrong magnetic order, or give one to a crystal that really has none."], "caution": "The crystal's structure or ground state is in some doubt; see the notes after the results.", "values": {"band_gap_eV": 3.57, "gap_type": "indirect", "least_direct_gap_eV": 3.94, "sizes_of_the_largest_moments_within_atomic_spheres_μB": {"Cu": 0.71, "O": 0.14}}, "measured": ["Measured on CaCuO2 (P4/mmm): band gap 1.5 eV.", "Measured on CaCuO2 (P4/mmm): ordered moment 0.51 μB (for Cu)."], "structure": {"cell": {"a": 6.349, "b": 2.988, "c": 6.008, "beta": 121.2}, "sites": [["Ca", "2a", 0, 0, 0], ["Cu", "2c", 0, 0, 0.5], ["O", "4i", 0.4381, 0, 0.2553]], "relaxed_in": "r²SCAN", "starting_structure": "a calculated one from the Alexandria database"}, "ground_state": {"method": "r²SCAN", "program": "dft", "energy_above_hull_meV_per_atom": 69, "band_gap_eV": 1.4, "magnetic_order": "antiferromagnetic"}, "notes_on_the_results": {"notes": ["The remaining notes are on the crystal's structure and ground state.", "Another structure of this formula, one from the Materials Project in space group P4/mmm, lies 61 meV per atom below the crystal."]}, "run_times": {"this_property": ["HSE06 single point with band energies (8 atoms, 98 k-points, bands at 11 k-points, spin-polarised): 23 s on 16 vCPUs (AMD EPYC)."]}}